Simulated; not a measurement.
{"formula": "HgAl2Te4", "space_group": "I-4", "property": "Pockels effect", "method": {"name": "r²SCAN perturbation theory for χ⁽²⁾, the Raman tensors and the Born charges, and r²SCAN+rVV10 finite displacements for the vibrations at Γ, in a clamped cell at 0 K and at low optical frequency", "program": "The DFT code, with our own scripts for combining those by Veithen, Gonze and Ghosez's formula", "known_error": "In our tests on ten bulk crystals with gaps over 1.5 eV in r²SCAN, a main entry was typically 16% from the measured one and 0.6 to 1.3 times it, but three or four times off against films of AlN and GaN, and other entries were rougher."}, "notes": ["r is in Voigt's notation, with x, y and z along a, b and c. Symmetry gives the entries that aren't listed, and all change sign in the inverted crystal.", "Each largest value is over all polarisations of the light and directions of the field. The field's sense, which isn't given, is the one that makes r positive, and its parts' signs follow that.", "A field E changes the refractive index n by −n³rE/2.", "The tests that give the known error had no compound of Hg.", "The values leave out spin–orbit coupling.", "The remaining notes are on the crystal's structure and ground state.", "The gap in r²SCAN+rVV10 is typically 20 to 30% too narrow, by our tests.", "With spin–orbit coupling a gap in r²SCAN+rVV10 is usually too narrow, so it needn't be nearer the real one than the gap without."], "structure": {"cell": {"a": 6.176, "c": 11.795}, "sites": [["Hg", "2a", 0, 0, 0], ["Al", "2b", 0, 0, 0.5], ["Al", "2c", 0, 0.5, 0.25], ["Te", "8g", 0.2243, 0.2465, 0.6386]], "relaxed_in": "r²SCAN+rVV10", "starting_structure": "a calculated one from the Materials Project"}, "values": {"largest_r_pm_per_V": 7.16, "largest_n3r_pm_per_V": 170, "largest_n3r_over_the_permittivity_along_the_field_pm_per_V": 14.2, "of_the_largest_r": {"light_polarised": "at θ = 51° from z and φ = −41° from x", "field": "at θ = 62° from z and φ = −40° from x", "electrons_part_pm_per_V": 5.1, "ions_part_pm_per_V": 2.06, "clamped_permittivity_along_the_field": 12.1, "vibrations_that_give_most": [{"frequency_cm-1": 42, "part_pm_per_V": 1.98, "kinetic_energy": "51% on Te and 45% on Hg"}, {"frequency_cm-1": 51, "part_pm_per_V": 0.36, "kinetic_energy": "54% on Hg and 38% on Te"}]}, "r_pm_per_V": {"r41": -6.42, "r63": -5.43, "r51": 0.92, "r13": 0.68}, "electrons_parts_pm_per_V": {"r41": -4.41, "r63": -4.21, "r51": 0.92, "r13": 0.88}, "ions_parts_pm_per_V": {"r41": -2.02, "r63": -1.22, "r51": -0.01, "r13": -0.2}, "refractive_indices_for_light_polarised": {"across c": 2.9, "along c": 2.833}}, "ground_state": {"method": "r²SCAN+rVV10", "program": "dft", "energy_above_hull_meV_per_atom": 0, "magnetic_order": "none"}, "notes_on_the_results": {"notes": ["The electrons' response keeps r²SCAN's own gap, which is about 1.5 eV on its k-mesh, though a mesh can miss the band edges. The cell is clamped, as above its acoustic resonances, so the part that a piezoelectric strain adds is left out.", "The product n³r is largest for about the same light and field as r.", "The ratio of n³r to the clamped permittivity along the field is largest for about the same light and field as n³r. That permittivity is 11.9."]}, "run_times": {"this_property": ["r²SCAN DFPT Raman tensors and χ⁽²⁾ with their ground state (7 atoms, 4×4×4 k-mesh, 9×9×9 k-mesh for the density and further k-points of its own for the field's response): 3.8 min on 16 vCPUs (AMD EPYC).", "r²SCAN+rVV10 finite-difference Γ-point phonons with their ground state (7 atoms, 75 k-points): 32 s on 16 vCPUs (AMD EPYC).", "r²SCAN DFPT permittivity and Born charges with their ground state (7 atoms, 75 k-points, 7×7×7 k-mesh for the density and further k-points of its own for the field's response): 97 s on 4 vCPUs (AMD EPYC 9R45).", "Together these used 75 vCPU-minutes."]}}